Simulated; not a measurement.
{"formula": "BaVF7", "space_group": "P2_1/m", "property": "electronic permittivity and Born charges", "method": {"name": "HSE06 perturbation theory, with the ions held, on the structure from r²SCAN", "program": "dft", "known_error": "In our tests of HSE06 on 19 crystals without moments, the electronic permittivity was typically 2% from the measured one, and at worst 35% too low."}, "notes": ["The indices and the reflectance, at normal incidence, hold well below the gap and above the vibrations, and the polarisability is by Clausius and Mossotti's relation. A single permittivity is a mean over directions, and the single index and the reflectance follow from the mean electronic permittivity. The principal indices are listed lowest first, and the birefringence is their spread.", "Tensors have x along a and y in the plane of a and b, and a Born tensor is that of the atom at its site's listed position, with a row for each direction of the field. An element's sites are numbered in the structure's order.", "The structure's stability wasn't tested in HSE06.", "The remaining notes are on the crystal's structure and ground state.", "The gap of a halide in r²SCAN is typically 25 to 35% too narrow, by our tests."], "structure": {"cell": {"a": 4.858, "b": 7.386, "c": 6.846, "beta": 94.19}, "sites": [["Ba", "2e", 0.0366, 0.25, 0.3138], ["V", "2e", 0.4503, 0.25, 0.7842], ["F", "2e", 0.1606, 0.25, 0.9338], ["F", "2e", 0.5684, 0.25, 0.5229], ["F", "2e", 0.6094, 0.25, 0.0417], ["F", "4f", 0.1988, 0.082, 0.6503], ["F", "4f", 0.342, 0.5512, 0.2097]], "relaxed_in": "r²SCAN", "starting_structure": "a guess, made by putting other elements into a known structure and scaling its cell"}, "values": {"electronic_permittivity": 2.65, "refractive_index": 1.63, "principal_refractive_indices": [1.606, 1.614, 1.662], "birefringence": 0.056, "reflectance_below_the_gap": 0.057, "electronic_polarisability_Å3_per_formula_unit": 10.4, "electronic_permittivity_tensor": [[2.63, 0, 0.05], [0, 2.58, 0], [0.05, 0, 2.74]], "born_charges_e": [{"site": "Ba", "mean": 3.0, "tensor": [[2.85, 0, 0], [0, 2.94, 0], [0.2, 0, 3.2]]}, {"site": "V", "mean": 4.49, "tensor": [[4.51, 0, 0.24], [0, 4.38, 0], [0.06, 0, 4.57]]}, {"site": "F1", "mean": -0.99, "tensor": [[-1.33, 0, 0.75], [0, -0.43, 0], [0.78, 0, -1.22]]}, {"site": "F2", "mean": -1.09, "tensor": [[-1.0, 0, 0.49], [0, -0.54, 0], [0.49, 0, -1.74]]}, {"site": "F3", "mean": -1.08, "tensor": [[-0.82, 0, -0.63], [0, -0.51, 0], [-0.63, 0, -1.91]]}, {"site": "F4", "mean": -1.16, "tensor": [[-1.12, -0.61, -0.46], [-0.58, -1.35, -0.31], [-0.41, -0.26, -1.01]]}, {"site": "F5", "mean": -0.99, "tensor": [[-0.99, -0.79, 0.03], [-0.76, -1.57, 0.04], [-0.04, -0.09, -0.43]]}]}, "ground_state": {"method": "r²SCAN", "program": "dft", "energy_above_hull_meV_per_atom": 46, "magnetic_order": "none"}, "run_times": {"this_property": ["HSE06 single point (18 atoms, 20 k-points): 18 s on 16 vCPUs (Intel Xeon).", "HSE06 DFPT permittivity and Born charges with their ground state (18 atoms, 20 k-points, further k-points of its own for the field's response): 88 s on 16 vCPUs (Intel Xeon).", "Together these used 28 vCPU-minutes."]}}